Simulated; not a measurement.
{"property": "core-level binding energies and their shifts (XPS)", "surface": "bare β-Si₃N₄(0001)", "species": "O2 (oxygen), adsorbed whole. 1 of its O is bonded to 1 Si of the surface; 1 of its O is bonded to 1 N of the surface.", "structure_from": "r²SCAN+rVV10 in our DFT code relaxed it, after a search with a learned potential. It's the lowest structure found in which the adsorbate stays whole, but the search also met a lower product of a reaction. In that functional it lies at -1.26 eV from the clean slab and the free adsorbate.", "series": ["Core levels after adsorption of light diatomic gases on bare β-Si₃N₄(0001), changing the molecule", "Core levels after adsorption of oxidants on bare β-Si₃N₄(0001), changing the oxidant", "Core levels after adsorption of O2 on β-Si₃N₄(0001), changing how the surface is ended"], "slab": "The slab was cut from the bulk crystal, with five atomic planes. Its lowest layers are held at the bulk's places, and their cut bonds are capped with H. Its top was annealed with the learned potential PET-MAD-S 1.6, and r²SCAN+rVV10 then chose among several forms. Here its cell has 45 Si, 60 N, 18 H and 2 O in all, on 1.50 nm², which makes 0.67 of the added species per nm². This is the cleaved face, whose threefold Si and twofold N atoms have states in the gap. The crystal's own narrow channels run straight through the slab, to its held back. The clean face is metastable, as a rearranged form of a slab of 123 atoms lies about 1.5 eV lower in r²SCAN+rVV10.", "definition": "A binding energy is the energy that takes one electron out of that atom's core shell, with the other electrons relaxed and the nuclei held, as in the main line of an X-ray photoelectron spectrum (XPS). It counts from the clean face's vacuum level, with the substrate's own lines held where they are on the clean face, as spectra are aligned in practice. A measured spectrum counts from the sample's Fermi level, and so lies several eV lower, so it's the distances between the lines here, the substrate's included, that compare with one. A shift is this line less the other, so that a positive one is a higher binding energy. Its initial-state part is the change in the depth of the shell's Kohn–Sham level without a hole, and its final-state part is the rest, which is negative where the hole is better screened. Satellites, multiplets and vibrations are left out.", "method": "Plane-wave PAW DFT in VASP 6.6.1, in r²SCAN, HSE06 and PBEsol, all on that one structure, with a cutoff of 450 eV, real-space projectors, Gaussian smearing of 0.05 eV, the Γ point, and the Coulomb kernel cut off across the vacuum. The PAW files are Si_GW, N_GW, H and O. Each energy is the difference of two self-consistent total energies, with and without the hole (ΔSCF). The hole is spherical and has no spin, and the rest of the core is frozen. The runs have no spin. The electron leaves the slab. Our own classical correction turns the thin slab, with a hole in every cell, into a thick solid with one hole. It treats the hole as a charge in a layered dielectric (after Komsa and Pasquarello, Phys. Rev. Lett. 110, 095505, 2013), whose permittivity is the slab's own answer to a field in r²SCAN. With a hole the bands' fillings are held, with few or no empty bands, so VASP's warnings of too few bands and of their order are expected. The energy is minimised until a step gains under 3 meV, or for at most 16 steps (twice, if those still gain over 30), in PBEsol from the ground state's orbitals, and then in each other functional from the last one's. That aims at the state which grows out of the ground state, though where the hole pulls an empty level down, electrons can drift into it. Charges are Bader's, from critic2, and count the hole's own. They're only a rough guide to a shift, since a hole makes its atom's basin swell, and the border between two atoms of one element moves easily. So a species' gain of Bader electrons overstates what the hole draws from the slab, most of all where its atom is bonded to the surface. A bond here is a distance within about 0.4 Å of the sum of two covalent radii.", "scale": "The calculation gives only differences, so each functional is made to match one measured line of each element, which no shift depends on: O 1s at 539.9 eV in H2O gas (as given by Ozaki et al., 2016); Si 2p3/2 at 107.1 eV in SiH4 gas (our estimate from the 107.3 eV that Ozaki et al., 2016 give for Si 2p, which we take for the doublet's centre); N 1s at 405.52 eV in NH3 gas (as given by Jana and Herbert, 2023).", "known_errors": "Our lab check was on OH, water and small molecules on oxides, half of them on TiO₂. r²SCAN missed 14 measured shifts between two lines of one element in one sample by 0.30 eV on average, or 11% of their mean size (HSE06 by 0.31 eV and PBEsol by 0.29 eV), and by 1.1 at most, and had the right sign in 14 of the 14 of 0.2 eV or more. It missed 4 distances between lines of unlike elements by 0.34 eV on average, or 0.16% (HSE06 by 0.26 eV and PBEsol by 0.53 eV), and by 0.5 at most. That met our own marks. It had no case like this one, with such a species on this sort of substrate, so these values' errors may be larger. On the molecules by which we chose the PAW files, r²SCAN's shifts differed on average from those of all-electron PySCF, whose whole core relaxes, by 0.03 eV for O (2%; 8 molecules; 0.05 eV in the final-state part alone), 0.18 eV for Si (7%; 6 molecules; 0.11 eV in the final-state part alone) and 0.04 eV for N (1%; 8 molecules; 0.02 eV in the final-state part alone). In tests on a few insulators and semiconductors, a line moved by 0.03 eV on average and 0.16 at most with the holes twice as far apart, at the same coverage (21 holes, in PBEsol); by 0.03 eV on average and 0.10 at most with a thicker slab (9 holes, in PBEsol); by 0.01 eV on average and 0.08 at most with a finer k-mesh (15 holes, in PBEsol); by 0.03 eV on average and 0.13 at most with a cutoff of 600 eV and exact projectors (9 holes, in r²SCAN). Between our thin slabs of one compound, the distance of the substrate's own lines from each other varies by up to about 0.4 eV (0.7 in SrTiO₃). No shift of a surface species from a free molecule was checked against measurements, and such a one also has the error of the face's vacuum level. The lines are for this coverage, and include the field of the species in the other cells. In three PBEsol tests outside metals, a quarter of the coverage moved a line by 0.14 to 0.37 eV, or 14 to 27% of the species' change to the vacuum level. A line also depends on its structure: bonds 0.02 Å shorter moved one molecule's Hf 4f by 0.22 eV.", "substrate": {"about": "Its own lines are of a hole on one atom near the clean slab's middle, which is only 3 Å under its outermost atoms, moved by their initial-state shifts to the mean of that element's atoms there.", "binding_energy_eV": {"Si 2p3/2": {"r²SCAN": 106.81, "HSE06": 106.81, "PBEsol": 106.73}, "N 1s": {"r²SCAN": 402.64, "HSE06": 402.66, "PBEsol": 402.81}}, "standard_deviation_of_those_atoms'_levels_in_r²SCAN_eV": {"Si": 0.15, "N": 0.25}, "electronic_permittivity_in_the_slab's_middle_in_r²SCAN": 4.3, "change_of_the_vacuum_level_from_the_clean_face's_in_r²SCAN_eV": 0.15}, "lines": [{"line": "O 1s", "atom": "O1", "which_is": "O in O2, bonded to O, and to N of the surface", "atoms_like_it_with_itself": 1, "bond_lengths_ang": {"O": [1.49], "surface N": [1.39]}, "height_over_the_clean_face's_outermost_heavy_atom_ang": 0.8, "doubt": "Its energy was slow to settle, probably as electrons drifted into a level that the hole pulls down. So every functional's value may include some or all of that transfer, and a measured line may be split, or lie higher. ", "binding_energy_eV": {"r²SCAN": 539.53, "HSE06": 539.84, "PBEsol": 539.65}, "shifts": [{"from": "free H2O's O bonded to 2 H", "eV": {"r²SCAN": -0.37, "HSE06": -0.06, "PBEsol": -0.25}, "initial-state_part_in_r²SCAN_eV": 3.91, "final-state_part_in_r²SCAN_eV": -4.28}], "in_r²SCAN": {"bader_charge_without_and_with_the_hole_e": [-0.18, -0.12], "species'_gain_of_bader_electrons_with_the_hole": 0.8, "correction_for_the_hole's_images_already_included_eV": 1.84}}, {"line": "O 1s", "atom": "O2", "which_is": "O in O2, bonded to O, and to Si of the surface", "atoms_like_it_with_itself": 1, "bond_lengths_ang": {"O": [1.49], "surface Si": [1.69]}, "height_over_the_clean_face's_outermost_heavy_atom_ang": 1.0, "doubt": "Its energy was slow to settle, probably as electrons drifted into a level that the hole pulls down. So every functional's value may include some or all of that transfer, and a measured line may be split, or lie higher. ", "binding_energy_eV": {"r²SCAN": 537.08, "HSE06": 537.3, "PBEsol": 537.19}, "shifts": [{"from": "free H2O's O bonded to 2 H", "eV": {"r²SCAN": -2.82, "HSE06": -2.6, "PBEsol": -2.71}, "initial-state_part_in_r²SCAN_eV": 1.47, "final-state_part_in_r²SCAN_eV": -4.29}], "in_r²SCAN": {"bader_charge_without_and_with_the_hole_e": [-0.81, -0.51], "species'_gain_of_bader_electrons_with_the_hole": 0.59, "correction_for_the_hole's_images_already_included_eV": 1.87}}, {"line": "Si 2p3/2", "atom": "Si3", "which_is": "surface Si bonded to 3 N, and to O of the species", "atoms_like_it_with_itself": 1, "bond_lengths_ang": {"N": [1.63, 1.76, 1.83], "species O": [1.69]}, "height_over_the_clean_face's_outermost_heavy_atom_ang": -0.2, "binding_energy_eV": {"r²SCAN": 106.52, "HSE06": 106.56, "PBEsol": 106.44}, "shifts": [{"from": "the substrate's own line", "eV": {"r²SCAN": -0.29, "HSE06": -0.25, "PBEsol": -0.28}, "initial-state_part_in_r²SCAN_eV": -0.4, "final-state_part_in_r²SCAN_eV": 0.11}], "in_r²SCAN": {"bader_charge_without_and_with_the_hole_e": [3.08, 3.04], "correction_for_the_hole's_images_already_included_eV": 1.82}}, {"line": "N 1s", "atom": "N4", "which_is": "surface N bonded to 2 Si, and to O of the species", "atoms_like_it_with_itself": 1, "bond_lengths_ang": {"Si": [1.69, 1.79], "species O": [1.39]}, "height_over_the_clean_face's_outermost_heavy_atom_ang": -0.3, "binding_energy_eV": {"r²SCAN": 405.22, "HSE06": 405.33, "PBEsol": 405.3}, "shifts": [{"from": "the substrate's own line", "eV": {"r²SCAN": 2.58, "HSE06": 2.67, "PBEsol": 2.49}, "initial-state_part_in_r²SCAN_eV": 2.68, "final-state_part_in_r²SCAN_eV": -0.1}], "in_r²SCAN": {"bader_charge_without_and_with_the_hole_e": [-1.3, -1.08], "correction_for_the_hole's_images_already_included_eV": 1.82}}], "agreement_of_the_functionals": {"shifts_whose_sign_they_agree_on": 3, "shifts_whose_sign_they_disagree_on": 0, "other_shifts_within_0.1_eV_of_zero_in_one_or_more": 1, "their_mean_span": "0.18 eV, or 12% of the shifts' mean size"}, "clean_face's_top_atoms'_binding_energies_in_r²SCAN_eV": ["N bonded to 3 Si, 0.0 Å deep: 404.16", "Si bonded to 3 N, 0.5 Å deep: 107.24", "N bonded to 2 Si, 0.2 Å deep: 401.74", "Si bonded to 4 N, 1.6 Å deep: 106.64", "N bonded to 3 Si, 1.7 Å deep: 402.12", "N bonded to 3 Si, 1.7 Å deep: 402.98"], "structure": {"about": "In Å, with z along the outward normal. The atoms with lines are numbered, and the rest of the species and the slab's nearest atoms follow.", "cell_ang": [[13.158, 0.0, 0.0], [-6.579, 11.395, 0.0], [0.0, 0.0, 19.0]], "atoms": ["O1 0.00 0.00 0.00", "O2 -0.90 1.16 0.27", "Si3 -1.23 2.27 -0.97", "N4 -0.53 -0.75 -1.04", "N -2.83 2.57 -1.01", "Si -1.31 -2.24 -1.16", "N -0.59 1.59 -2.47", "Si 0.10 0.04 -2.52", "N -0.40 3.88 -0.75", "N -2.34 -2.25 -2.48", "N 1.80 0.16 -2.42", "N -0.37 -3.61 -0.74", "N -0.42 -0.84 -3.92", "Si -3.74 2.60 -2.37", "Si -1.11 2.39 -3.91", "Si 1.25 3.90 -1.21", "Si -1.20 5.33 -1.23", "N 1.71 -2.58 -2.47", "N -2.82 2.54 -3.92", "N 2.12 2.57 -0.97", "Si -1.42 -2.25 -3.96", "Si 1.32 -3.66 -1.23", "N -0.38 3.97 -3.90", "N -2.36 5.29 -2.49"]}, "run_times": ["the ground state of a slab in VASP, in PBEsol and then r²SCAN and then HSE06, with its answer to a field (125 atoms): 1,428 s on 16 vCPUs (AMD EPYC).", "a core hole of a slab in VASP, in PBEsol and then r²SCAN and then HSE06, 4 runs (125 atoms): 564 to 957 s each on 16 vCPUs (AMD EPYC, Intel Xeon)."]}